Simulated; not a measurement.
{"formula": "Ba3Ag2Te4", "space_group": "C2/m", "property": "Seebeck coefficient against doping and temperature", "of": {"carriers": "holes"}, "method": {"name": "Boltzmann equation at a constant relaxation time, on HSE06's bands with spin–orbit coupling, as our own script fitted them to its levels and r²SCAN's", "program": "The DFT code and BoltzTraP2 26.3.1", "known_error": "In our only tests with gaps over 1 eV in r²SCAN, on three oxides and TiCoSb, whose gaps reach 2.2 eV, it fell short of all 14 measured coefficients, typically by a third."}, "notes": ["BoltzTraP2 interpolated the bands from 228 k-points that symmetry leaves distinct, and misses further points near the edges by about 2 meV.", "Each mass is that of one parabolic band with as many holes and the same conductivity or Seebeck coefficient.", "The values without an axis are for grains of all orientations side by side. In so low a symmetry the axes are the conductivity's principal ones, which are found anew at each doping and temperature.", "While one sign of carrier conducts, the coefficient depends on how the relaxation time changes with energy, and not on its length. The second set of values has scattering in proportion to the density of states, which in doped crystals missed measurements by more, nearly always falling short, and sometimes had the wrong sign.", "Doping only moves the Fermi level in the static crystal's bands, which is crude at 10²¹ per cm³. Phonon drag and polarons are left out, and whether the crystal can be so doped or so heated isn't calculated.", "The remaining notes are on the crystal's structure and ground state.", "r²SCAN+rVV10 puts Cu's and Ag's filled d levels too high, so such a compound's gap is typically 0.6 to 1.1 eV too narrow, and can close.", "With spin–orbit coupling a gap in r²SCAN+rVV10 is usually too narrow, so it needn't be nearer the real one than the gap without."], "caution": "Some of these results are doubtful; see the notes after them.", "structure": {"cell": {"a": 15.866, "b": 4.638, "c": 10.136, "beta": 123.75}, "sites": [["Ag", "4i", 0.3076, 0, 0.6138], ["Ba", "2a", 0, 0, 0], ["Ba", "4i", 0.3663, 0, 0.2836], ["Te", "4i", 0.0848, 0, 0.4021], ["Te", "4i", 0.3202, 0, 0.9065]], "relaxed_in": "r²SCAN+rVV10", "starting_structure": "a calculated one from the Alexandria database"}, "values": {"net_doping_per_cm3": [1e+18, 1e+19, 1e+20, 1e+21], "seebeck_coefficient_microvolt_per_K": {"300 K": [434, 250, 120, 35], "600 K": [573, 378, 203, 69], "900 K": [643, 446, 257, 97]}, "seebeck_coefficient_with_scattering_by_density_of_states_microvolt_per_K": {"300 K": [330, 152, 50, 10], "600 K": [461, 269, 111, 22], "900 K": [539, 343, 164, 38]}, "seebeck_coefficient_by_axis_microvolt_per_K": {"best conducting": {"300 K": [424, 239, 108, 44], "600 K": [556, 361, 218, 82], "900 K": [662, 465, 275, 112]}, "second": {"300 K": [436, 254, 130, 27], "600 K": [588, 393, 187, 54], "900 K": [623, 426, 237, 82]}, "third": {"300 K": [448, 263, 125, 32], "600 K": [579, 384, 204, 65], "900 K": [643, 446, 256, 88]}}, "conductivity_over_relaxation_time_1e18_per_ohm_m_s": {"300 K": [0.044, 0.41, 3.5, 26], "600 K": [0.035, 0.35, 3.3, 24], "900 K": [0.03, 0.3, 2.9, 22]}, "conductivity_over_relaxation_time_by_axis_1e18_per_ohm_m_s": {"best conducting": {"300 K": [0.056, 0.53, 4.1, 33], "600 K": [0.04, 0.4, 3.5, 32], "900 K": [0.034, 0.34, 3.4, 30]}, "second": {"300 K": [0.043, 0.4, 3.6, 24], "600 K": [0.037, 0.37, 3.5, 22], "900 K": [0.032, 0.32, 2.9, 19]}, "third": {"300 K": [0.032, 0.31, 2.9, 21], "600 K": [0.029, 0.28, 2.7, 19], "900 K": [0.025, 0.25, 2.4, 18]}}, "undoped_seebeck_coefficient_microvolt_per_K": {"900 K": -217}, "undoped_seebeck_coefficient_with_scattering_by_density_of_states_microvolt_per_K": {"900 K": -350}, "undoped_seebeck_coefficient_by_axis_microvolt_per_K": {"best conducting": {"900 K": -519}, "second": {"900 K": -112}, "third": {"900 K": 698}}, "undoped_conductivity_over_relaxation_time_1e18_per_ohm_m_s": {"900 K": 7.7e-05}, "undoped_conductivity_over_relaxation_time_by_axis_1e18_per_ohm_m_s": {"best conducting": {"900 K": 0.00013}, "second": {"900 K": 7.1e-05}, "third": {"900 K": 3.4e-05}}, "undoped_carriers_of_each_sign_per_cm3": {"900 K": 1000000000000000.0}, "fermi_level_below_the_valence_band_top_eV": {"300 K": [-0.06, 0.01, 0.1, 0.31], "600 K": [-0.19, -0.07, 0.07, 0.3], "900 K": [-0.36, -0.18, 0.01, 0.28]}, "conductivity_mass_in_electron_masses": {"300 K": [0.65, 0.68, 0.8, 1.1], "600 K": [0.8, 0.81, 0.86, 1.2], "900 K": [0.93, 0.93, 0.97, 1.3]}, "seebeck_mass_in_electron_masses": {"300 K": [0.63, 0.68, 0.97, 1.2], "600 K": [0.93, 0.95, 1.1, 1.2], "900 K": [1.1, 1.1, 1.1, 1.2]}, "highest_power_factor_over_relaxation_time_1e10_W_per_m_K2_s": {"300 K": 5.7, "600 K": 16, "900 K": 25}, "doping_at_that_power_factor_per_cm3": {"300 K": 2e+20, "600 K": 3e+20, "900 K": 4e+20}, "seebeck_coefficient_at_that_power_factor_microvolt_per_K": {"300 K": 86, "600 K": 132, "900 K": 156}, "with_a_coefficient_of_at_least_100_microvolt_per_K": {"highest_power_factor_over_relaxation_time_1e10_W_per_m_K2_s": {"300 K": 5.6}, "doping_at_that_power_factor_per_cm3": {"300 K": 2e+20}, "seebeck_coefficient_at_that_power_factor_microvolt_per_K": {"300 K": 101}}, "gap_of_these_bands_eV": 1.78}, "ground_state": {"method": "r²SCAN+rVV10", "program": "dft", "energy_above_hull_meV_per_atom": 32, "magnetic_order": "none"}, "notes_on_the_results": {"notes": ["The bands are r²SCAN's, corrected by a fit to HSE06's own levels at 37 k-points. Near the edges the fit misses a point that is left out of it by about 6 meV, on average.", "The bands have a gap of 1.78 eV, against a gap of 1.47 eV in r²SCAN with spin–orbit coupling.", "Within 0.3 eV of their top, the valence bands have maxima at Γ (one valley) and at Γ (one valley, 0.12 eV lower).", "The undoped values hang on the gap, and the coefficient above all on the assumption that electrons and holes have the same relaxation time. At 900 K they hold only for a perfect crystal, since a real one's defects can outnumber so few carriers. At 900 K the coefficient can be tens of μV/K off, since the sums count no state over 18 kT from the Fermi level. At 300 and 600 K the gap is too wide for the sums to give them.", "The highest power factor is sought among the dopings of 10¹⁷ to 10²¹ per cm³ that give the coefficient the carriers' own sign, and leave the Fermi level within 0.5 eV of the gap. At 300 K its coefficient is under 100 μV/K in size, so the carriers' own conduction of heat would leave a poor thermoelectric."]}, "run_times": {"this_property": ["r²SCAN single point, 2 runs (9 atoms): 12 s (36 k-points) and 19 s (135 k-points) on 4 vCPUs (AMD EPYC).", "r²SCAN single point with band energies (9 atoms, 36 k-points, bands at 86 k-points): 11 s on 16 vCPUs (AMD EPYC).", "r²SCAN single point with band energies (9 atoms, 36 k-points, bands at 27 k-points): 18 s on 4 vCPUs (AMD EPYC).", "r²SCAN+SOC single point with band energies, 6 runs (9 atoms, 36 k-points): from 8 s (bands at 7 k-points) to 54 s (bands at 61 k-points) on 16 vCPUs, summing to 2.4 min.", "Gaussian-process model of a hybrid's correction to the bands, 3 runs: 1 to 2 s each on 4 vCPUs (AMD EPYC), summing to 4 s.", "HSE06+SOC single point with band energies, 2 runs (9 atoms, 16 k-points, light settings): 2.3 min (bands at 12 k-points) and 3.6 min (bands at 18 k-points) on 16 vCPUs (Intel Xeon).", "BoltzTraP2, band interpolation and Boltzmann transport (9 atoms, 9 bands, 228 irreducible k-points): 5 s on 4 vCPUs (AMD EPYC).", "BoltzTraP2, band interpolation and search for valleys (9 atoms, 9 bands, 228 irreducible k-points): 3 s on 4 vCPUs (AMD EPYC).", "Together these used 2.3 vCPU-hours."]}}